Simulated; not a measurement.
{"material": "amorphous Sb₂₂Ge₂₀Se₅₈", "nominal_atomic_percent": {"Ge": 20.0, "Sb": 22.0, "Se": 58.0}, "how_its_cells_were_made": "A learned potential (a NEP) cooled 6 melts of about 100 atoms (starting temperature 1200 K) at 0.7 K/ps, under 0.3 GPa, and another, PET-MAD, annealed them. VASP, in r²SCAN+rVV10 without spin, then relaxed each glass's atoms and volume at 0 K. The melts were cooled under a load, which was chosen to bring six trial glasses near their measured densities. So fast a quench leaves more disorder than a real glass has, and the composition may really crystallise or unmix.", "cell": "Number 6 of 6. One cell's values scatter about the glass's.", "atoms_in_the_cell": {"Ge": 20, "Sb": 22, "Se": 58}, "structure": {"method": "A learned potential's quench, last relaxed in r²SCAN+rVV10 by our DFT code.", "cubic_cell_side_angstrom": 14.41, "positions_angstrom": {"Ge": [[4.45, 5.1, 0.02], [3.87, 12.91, 7.99], [0.35, 12.11, 10.29], [8.18, 10.8, 2.55], [3.53, 12.47, 11.25], [9.88, 13.56, 12.54], [0.16, 8.13, 12.04], [14.14, 4.28, 4.46], [1.28, 2.62, 1.91], [7.43, 2.4, 6.93], [5.66, 13.54, 3.43], [2.73, 6.34, 4.43], [11.1, 11.87, 9.63], [9.3, 14.17, 3.41], [7.73, 11.47, 10.61], [6.67, 6.33, 11.88], [7.86, 12.78, 14.33], [13.32, 11.33, 6.99], [4.57, 1.85, 0.62], [12.35, 1.68, 2.41]], "Sb": [[2.39, 1.56, 10.36], [9.95, 4.5, 10.25], [0.09, 11.65, 2.63], [2.83, 5.82, 11.04], [4.32, 11.55, 13.68], [7.79, 10.08, 7.12], [8.84, 2.37, 14.35], [11.11, 8.83, 2.85], [11.85, 8.08, 6.68], [12.7, 11.18, 13.69], [10.5, 13.72, 7.2], [0.48, 8.12, 6.71], [6.08, 7.76, 4.96], [12.64, 4.56, 0.47], [5.26, 5.32, 8.06], [12.64, 5.75, 10.11], [8.71, 6.12, 1.01], [7.19, 2.09, 12.02], [4.2, 2.08, 6.81], [13.89, 2.11, 10.27], [11.68, 3.02, 6.93], [2.18, 8.68, 1.32]], "Se": [[2.12, 0.4, 8.02], [8.49, 13.72, 10.45], [10.63, 1.41, 8.72], [10.59, 1.46, 12.63], [5.71, 2.68, 8.89], [5.79, 10.3, 5.48], [9.85, 1.11, 5.25], [6.17, 10.62, 9.07], [9.55, 4.68, 13.4], [7.38, 0.61, 2.38], [2.6, 11.17, 2.38], [5.92, 3.65, 1.4], [3.81, 7.32, 6.36], [13.0, 10.25, 9.11], [6.9, 7.39, 14.02], [5.86, 4.22, 5.73], [4.04, 6.96, 2.54], [13.94, 1.68, 4.14], [0.31, 4.98, 2.07], [0.53, 10.54, 12.42], [8.46, 6.64, 10.35], [13.12, 13.66, 6.99], [6.05, 0.35, 6.26], [7.69, 7.49, 7.01], [9.67, 10.12, 10.57], [11.2, 14.03, 1.97], [12.17, 13.02, 11.59], [1.31, 7.67, 10.04], [14.1, 4.27, 11.75], [3.67, 9.09, 13.59], [14.1, 13.02, 0.41], [6.84, 10.93, 12.79], [2.73, 4.7, 8.63], [8.36, 8.54, 3.18], [9.67, 11.25, 0.79], [2.57, 11.11, 9.51], [5.41, 0.58, 13.18], [14.01, 3.42, 8.05], [11.09, 3.69, 2.47], [13.59, 2.01, 0.35], [0.95, 6.8, 13.77], [3.76, 0.32, 2.2], [6.11, 11.5, 1.71], [0.98, 10.62, 6.17], [5.0, 13.83, 10.02], [0.62, 7.44, 4.24], [5.55, 4.21, 12.09], [10.17, 5.0, 7.66], [12.24, 7.76, 11.75], [13.64, 9.48, 1.44], [4.91, 7.49, 10.73], [2.27, 4.03, 4.67], [11.0, 7.34, 0.7], [1.72, 13.95, 11.96], [8.72, 12.13, 4.46], [11.53, 6.81, 4.42], [2.74, 3.11, 14.09], [11.54, 10.47, 5.69]]}}, "density": {"method": "The volume that VASP's r²SCAN+rVV10 gave after the learned potential's quench.", "known_error": "It was about 4% under the measured density in 32 chalcogenide glasses and films.", "g_per_cm3": 4.83}, "thermal_conductivity": {"method": "Calculated by the harmonic theory of Allen and Feldman, in r²SCAN+rVV10 without spin, by our plane-wave PAW DFT code. That relaxed the cell's atoms again at its volume, to 0.003 eV/Å, and found its force constants by perturbation theory, at 300 eV and Γ. They were interpolated to 4×4×4 wavevectors, with the long-ranged forces of the Born charges. A mode's diffusivity sums its couplings to the others by the heat flux, and we gave that sum's delta function a Gaussian's standard deviation of 0.37 meV, which is four spacings of the lower half of the modes. The modes have Bose–Einstein statistics, and the structure is frozen at every temperature. Anharmonicity, the long free paths of sound waves, any electrons' heat and a film's interfaces are left out.", "known_error": "It usually reads low, and it failed its check on changes. For about 35 chalcogenide glasses and films at room temperature, it gave a median of about 0.75 of the measured value, and 0.6 to 1.15 for eight in ten. Most bulk selenides read about 0.7, as did Ge₂Sb₂Te₅, the best-measured film, while one laboratory's films and two Te-rich glasses mostly read high. It followed the changes among bulk Ge–Ga–Se glasses, but among like tellurides it did worse than assuming none. Other temperatures are unchecked, and many such glasses soften or crystallise below 600 K.", "at_300_k_w_per_m_k": 0.162, "along_x_y_and_z_at_300_k_w_per_m_k": [0.187, 0.154, 0.145], "by_temperature_w_per_m_k": {"100 K": 0.146, "150 K": 0.155, "200 K": 0.159, "250 K": 0.161, "300 K": 0.162, "400 K": 0.163, "500 K": 0.164, "600 K": 0.164}}, "dielectric_response": {"method": "Perturbation theory in r²SCAN+rVV10 by our DFT code, on one shifted k-point, with the ions' part from the harmonic modes at Γ. One soft mode can dominate that part in a cell.", "known_error": "These weren't checked against measurements, and defect levels in a quenched cell's gap can inflate them. In 99 chalcogenide cells the electronic constant was a median 6% above that of a method in VASP, and the static one 9%.", "electronic_dielectric_constant": 9.33, "static_dielectric_constant": 19.2, "mean_born_charges_e": {"Ge": 2.42, "Sb": 2.71, "Se": -1.86}}, "run_times": ["r²SCAN+rVV10 relaxation, perturbation theory with a field and Allen–Feldman sums in our DFT code (100 atoms): 1,224 s on 16 vCPUs (AMD EPYC)."]}